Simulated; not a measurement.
{"formula": "YSe", "space_group": "P-6m2", "property": "magnetic ground state among collinear orders", "method": {"name": "r²SCAN", "program": "dft", "known_error": "On metals with no moment on V to Ni or in an f shell in our tests, it told rightly whether a magnet has a net moment or is an antiferromagnet in 4 of 7, gave moments to 7 of 18 that have no magnetic order, and made weak magnets' moments several times too large. Its competing phases and elements may have used any of our builds. Put on one zero, their energies agreed within 0.13 meV per atom in nine of ten, but about one magnetic run in fifty ended in another state."}, "notes": ["The moments are spins alone, and a site's is that within a sphere whose radius is about 0.4 of its atom's shortest bond.", "r²SCAN can give a metal moments that are too large, or that the real one lacks, and can choose the wrong order."], "caution": "Some of these results are doubtful; see the notes after them.", "values": {"magnetic_order": "ferromagnetic", "kind_of_order_is_decided_in_this_method": true, "net_moment_μB_per_formula_unit": 0.87, "magnetisation_T": 0.21, "site_moments_μB": {"Y": 0.32}, "spin_polarisation_at_fermi_level_percent": -20, "list_of_orders": [{"order": "parallel spins", "energy_meV_per_magnetic_atom": 0}, {"order": "spins opposed in half of the Y–Y pairs at 3.80 Å and half at 5.42 Å", "energy_meV_per_magnetic_atom": 11.5}, {"order": "spins opposed in all of the Y–Y pairs at 3.80 Å and all at 5.42 Å", "energy_meV_per_magnetic_atom": 27}, {"order": "no moments", "energy_meV_per_magnetic_atom": 164}]}, "structure": {"cell": {"a": 3.864, "c": 3.804}, "sites": [["Y", "1a", 0, 0, 0], ["Se", "1d", "1/3", "2/3", 0.5]], "relaxed_in": "r²SCAN", "starting_structure": "a calculated one from the Alexandria database"}, "ground_state": {"method": "r²SCAN", "program": "dft", "energy_above_hull_meV_per_atom": 40}, "notes_on_the_results": {"notes": ["By their coarse meshes of k-points, the list's energies can be several meV off.", "The polarisation is averaged over about 0.1 eV, and is negative since it favours the minority spin.", "The crystal lies 40 meV per atom above another structure of this formula, one from OQMD in space group P6_3/mmc.", "Another structure of this formula, a measured one (COD 1538958) in space group Fm-3m, lies 38 meV per atom below the crystal.", "This is the lowest state found from six collinear starts. The list's distances and energies, per Y, are from rougher runs with fewer k-points, on the structure relaxed from parallel spins. With the two compared states relaxed and with the full k-points, the best other state of short period (spins opposed in all of the pairs at 3.80 Å and all at 5.42 Å) lies 27 meV per Y higher. An order that turns over less often, as with two layers up and two down, or unevenly, as with one spin in four, lies closer to parallel spins, at +11.8 meV per Y with the full k-points, but isn't counted as the best other state."]}}